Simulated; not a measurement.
{"formula": "CaYPtGa", "space_group": "Amm2", "property": "plasma frequency and Fermi velocity", "method": {"name": "r²SCAN", "program": "The DFT code and BoltzTraP2 26.3.1", "known_error": "In our tests on 28 metals, its plasma frequencies missed the measured ones by 13% in the median and were mostly too high, most of all in the magnets Fe and FeSn, at 1.7 and 2.6 times the measured."}, "notes": ["BoltzTraP2 interpolated the bands from 342 irreducible k-points. The sums over the Fermi surface are at 300 K, without spin–orbit coupling. The plasma frequency is Drude's, unscreened. All electrons are taken to have one mean free path λ, which isn't calculated. Correlations that make electrons heavier are left out."], "structure": {"cell": {"a": 4.102, "b": 4.015, "c": 11.468}, "sites": [["Ca", "2a", 0, 0, 0], ["Y", "2b", 0.5, 0, 0.2907], ["Pt", "2a", 0, 0, 0.7276], ["Ga", "2b", 0.5, 0, 0.5838]], "relaxed_in": "r²SCAN", "starting_structure": "a calculated one from the Alexandria database"}, "values": {"plasma_frequency_eV": 3.32, "rms_fermi_velocity_1e5_m_per_s": 3.95, "resistivity_times_mean_free_path_1e-16_ohm_m2": 18.9, "lowest_plasma_frequency_eV": 2.95, "highest_plasma_frequency_eV": 3.56, "resistivity_times_mean_free_path_along_best_axis_1e-16_ohm_m2": 15.8, "resistivity_times_mean_free_path_along_worst_axis_1e-16_ohm_m2": 23.9}, "ground_state": {"method": "r²SCAN", "program": "dft", "energy_above_hull_meV_per_atom": 70, "magnetic_order": "none"}, "notes_on_the_results": {"notes": ["The plasma frequency is 3.56 eV along b, 3.42 along a and 2.95 along c, with a root mean square of 3.32. On their own k-mesh, these sums have 0.64 states per eV and atom at the Fermi level.", "The resistivity times λ is 15.8 × 10⁻¹⁶ Ω m² along a, 18.6 along b and 23.9 along c, with a harmonic mean of 18.9."]}, "run_times": {"this_property": ["r²SCAN single point with band energies, 3 runs (4 atoms, 480 k-points): from 15 s (bands at 149 k-points) to 22 s (bands at 320 k-points) on 4 vCPUs (AMD EPYC), summing to 57 s.", "BoltzTraP2, band interpolation and Boltzmann transport, 2 runs (4 atoms, 4 bands): 5 s (149 irreducible k-points) and 6 s (342 irreducible k-points) on 4 vCPUs (AMD EPYC).", "Together these used 4.5 vCPU-minutes."]}}